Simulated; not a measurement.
{"formula": "LaMg2Pt4Al", "space_group": "R-3m", "property": "Bader charges", "method": {"name": "r²SCAN, with Bader's analysis of the density", "program": "our DFT code", "known_error": "In our tests on over 100 crystals, our DFT code's and VASP's mean charges of an element differed by 0.01 e in the median, and by about 0.3 e at most, in perchlorates, where our DFT code's match a calculation with all the electrons."}, "notes": ["Sites are numbered by element in the order of the structure's list, and are given only where an element's atoms differ by 0.05 e or more.", "A Bader charge is not an oxidation state: in a salt it's usually smaller, and in an alloy it also counts how the atoms share the space.", "Our own script averages the atoms' charges, and gives any maximum of the density on a bond between two like atoms of a non-metal or metalloid to those atoms.", "Electrons between the atoms, as in an electride, count as an atom's unless the density has a maximum there.", "The values leave out spin–orbit coupling."], "values": {"mean_charges_e": {"La": 1.64, "Mg": 1.6, "Pt": -1.74, "Al": 2.12}, "charges_of_unlike_sites_e": {"Pt1": -1.54, "Pt2": -1.94}, "mean_basin_volumes_Å3": {"La": 21.8, "Mg": 5.4, "Pt": 27.2, "Al": 5.2}}, "structure": {"cell": {"a": 4.389, "c": 26.34}, "sites": [["La", "3a", 0, 0, 0], ["Mg", "6c", 0, 0, 0.2382], ["Pt", "6c", 0, 0, 0.1358], ["Pt", "6c", 0, 0, 0.4039], ["Al", "3b", 0, 0, 0.5]], "relaxed_in": "r²SCAN", "starting_structure": "a calculated one from the Alexandria database"}, "ground_state": {"method": "r²SCAN", "program": "our DFT code", "energy_above_hull_meV_per_atom": 68, "magnetic_order": "none"}, "notes_on_the_results": {"notes": ["The remaining notes are on the crystal's structure and ground state.", "Spin–orbit coupling takes the ground state's density of states at the Fermi level from 0.40 to 0.49 per eV per atom."]}, "run_times": {"this_property": ["Our DFT code, r²SCAN single point with Bader charges (8 atoms, 722 k-points): 14 s on 4 vCPUs (AMD EPYC)."]}}